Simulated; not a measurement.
{"formula": "HfNbV", "space_group": "Imma", "property": "plasma frequency and Fermi velocity", "method": {"name": "r²SCAN", "program": "The DFT code and BoltzTraP2 26.3.1", "known_error": "In our tests on 28 metals, its plasma frequencies missed the measured ones by 13% in the median and were mostly too high, most of all in the magnets Fe and FeSn, at 1.7 and 2.6 times the measured."}, "notes": ["BoltzTraP2 interpolated the bands from 1071 irreducible k-points. The sums over the Fermi surface are at 300 K, without spin–orbit coupling. The plasma frequency is Drude's, unscreened. All electrons are taken to have one mean free path λ, which isn't calculated. Correlations that make electrons heavier are left out.", "These are the figures of the magnetic order that is given, and can change much with that order.", "The remaining notes are on the crystal's structure and ground state.", "r²SCAN can give a metal moments that are too large, or that the real one lacks, and can choose the wrong order."], "caution": "The crystal's structure or ground state is in some doubt; see the notes after the results.", "structure": {"cell": {"a": 5.499, "b": 5.475, "c": 7.289}, "sites": [["Hf", "4e", 0, 0.25, 0.6182], ["Nb", "4a", 0, 0, 0], ["V", "4c", 0.25, 0.25, 0.25]], "relaxed_in": "r²SCAN", "starting_structure": "a calculated one from the Alexandria database"}, "values": {"plasma_frequency_eV": 2.96, "rms_fermi_velocity_1e5_m_per_s": 2.25, "resistivity_times_mean_free_path_1e-16_ohm_m2": 13.7, "lowest_plasma_frequency_eV": 2.16, "highest_plasma_frequency_eV": 3.84, "resistivity_times_mean_free_path_along_best_axis_1e-16_ohm_m2": 9.03, "resistivity_times_mean_free_path_along_worst_axis_1e-16_ohm_m2": 23.0}, "ground_state": {"method": "r²SCAN", "program": "dft", "energy_above_hull_meV_per_atom": 66, "magnetic_order": "antiferromagnetic"}, "notes_on_the_results": {"notes": ["The plasma frequency is 3.84 eV along b, 2.64 along c and 2.16 along a, with a root mean square of 2.96. On their own k-mesh, these sums have 1.21 states per eV and atom at the Fermi level.", "The resistivity times λ is 9.03 × 10⁻¹⁶ Ω m² along b, 15.5 along c and 23.0 along a, with a harmonic mean of 13.7.", "The remaining notes are on the crystal's structure and ground state.", "Against the structure on which the magnetic orders were first compared, the lowest one's relaxation strains the crystal by up to 2.9%."]}, "run_times": {"this_property": ["r²SCAN single point with band energies, 8 runs (12 atoms, 392 k-points, spin-polarised): from 42 s (bands at 175 k-points) to 88 s (bands at 320 k-points) on 16 vCPUs, summing to 9.1 min.", "BoltzTraP2, band interpolation and Boltzmann transport, 4 runs (12 atoms, 24 bands): from 6 s (72 irreducible k-points) to 14 s (1,071 irreducible k-points) on 4 vCPUs (AMD EPYC), summing to 34 s.", "Together these used 2.5 vCPU-hours."]}}